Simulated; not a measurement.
{"formula": "BaRuIrP2", "space_group": "I-4m2", "property": "Mössbauer parameters", "of": {"nucleus": "193Ir"}, "method": {"name": "r²SCAN", "program": "dft", "known_error": "These runs use's own PAW data, which differ from the ground state's."}, "notes": ["Spin–orbit coupling is left out, which can move the gradients at and beside Ir. In our tests it moved some heavy elements' by next to nothing, and Bi's in Bi₂Se₃ by over half."], "structure": {"cell": {"a": 3.996, "c": 12.544}, "sites": [["Ba", "2a", 0, 0, 0], ["Ru", "2c", 0, 0.5, 0.25], ["Ir", "2d", 0, 0.5, 0.75], ["P", "4e", 0, 0, 0.3457]], "relaxed_in": "r²SCAN", "starting_structure": "a calculated one from the Open Quantum Materials Database"}, "values": {"sites": {"Ir": {"isomer_shift_mm_per_s": -0.28, "quadrupole_splitting_mm_per_s": 2.42, "Vzz_1e21_V_per_m2": 15.7, "asymmetry": 0, "Vzz_axis": "along c"}}}, "ground_state": {"method": "r²SCAN", "program": "dft", "energy_above_hull_meV_per_atom": 0, "magnetic_order": "none"}, "notes_on_the_results": {"notes": ["The parameters are for atoms at rest. Velocities are for the γ ray of 73 keV. The splitting has the sign of eQVzz, for the ground level's tabulated quadrupole moment Q of +751 mb (Stone, IAEA, INDC(NDS)-0833, 2021).", "By Löwdin's projections in the DFT code, Ir's d orbitals hold 8.07 electrons, and dxy + dx²−y² − (dxz + dyz)/2 − dz² is −0.21, with z along the axis of Vzz. These counts move charge from anions to cations, so they compare only between sites with like neighbours, and to about 0.03 electron. A positive imbalance makes Vzz more positive, but uneven p orbitals, which aren't counted, often outweigh it.", "The isomer shift is against Ir metal, from the density at the nucleus by a straight line that is fitted to the measured shifts of 7 sites. So few sites make the known error itself unsure, and five of them are complex ions, which we calculated in salts of our own choice."]}, "run_times": {"this_property": ["r²SCAN single point with electric field gradients (5 atoms, 3,969 k-points): 28 s on 4 vCPUs (Intel Xeon).", "r²SCAN single point with electric field gradients on a coarser k-mesh as a check (5 atoms, 1,944 k-points): 11 s on 4 vCPUs (AMD EPYC).", "r²SCAN single point (5 atoms, 972 k-points): 16 s on 4 vCPUs (AMD EPYC).", "Together these used 3.7 vCPU-minutes."]}}